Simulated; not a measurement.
{"molecule": "TiCpBr", "what": "How bromo(cyclopentadienyl)titanium ionises, takes up an electron and breaks into ions, in the gas", "formula": "C5H5BrTi", "ligands": {"Cp": "cyclopentadienyl"}, "about": "Each species is calculated as one molecule in vacuum, in its lowest form found. Molecules are chosen to fill series, and some have never been made.", "series": ["The ions of MCpBr, in the gas", "The ions of TiBrX, in the gas", "The ions of TiCpX, in the gas", "The ions of TiCp₂₋ₙBrₙ, in the gas", "The ions of TiCpBrₙ, in the gas", "Ions by the loss of Cp from MCpBr, in the gas", "Ions by the loss of X from TiBrX, in the gas", "Ions by the loss of Cp from TiCpX, in the gas", "Ions by the loss of Cp from TiCpBrₙ, in the gas", "Ions by the loss of Br from MCpBr, in the gas", "Ions by the loss of Br from TiBrX, in the gas", "Ions by the loss of X from TiCpX, in the gas", "Ions by the loss of Br from TiCpBrₙ, in the gas"], "method": {"program": "PySCF 2.15.1, with density fitting. Our own code converges most of its orbitals, by direct minimisation, moves the atoms, and does some of its sums in a faster order.", "structures": "Relaxed in ωB97X-D3(BJ) and def2-TZVP (def2-SVP on C and H past 12 atoms), with core potentials beyond Kr, and with diffuse s and p functions for an anion. Differences of its forces gave the harmonic vibrations. Hirshfeld's charges and spins rest on spherical, spin-restricted Hartree–Fock atoms in their ground configurations, with fractional fillings.", "search": "A neutral's shapes, conformers and spins were searched with the learned potential OrbMol-v2, and then with DFT. Each ion was relaxed in its likely spins, first in def2-SVP, from the neutral's structure, from forms that the potential proposed and, with up to 8 atoms, from stretched and bent ones. It's the lowest form that any start reached, even if its bonds changed. Other isomers weren't searched for, and may lie lower.", "energies": "Differences of single points on those structures, with all electrons and scalar relativity (X2C), in x2c-TZVPPall with diffuse s, p and d functions (on H, x2c-TZVPall with a diffuse s). Each electronic state is the lowest found in ωB97X-D3(BJ), and the other methods start from it. Open shells are unrestricted, and so is a singlet where that was found to lower it. The main method is ωB97M-V, whose VV10 term is added after convergence, and B2GP-PLYP is a double hybrid. Each species has the spin that is lowest in ωB97M-V, unless all three other functionals put another lower. PBE0, and r²SCAN more so, tend to spread a hole or an extra electron too widely, which makes such ions too stable. An anion counts only if it holds its electron, in ωB97M-V and at its own structure, since the energy of one that doesn't depends on the basis.", "CCSD(T)": "On BHandHLYP's determinant of the same state, in x2c-QZVPPall with diffuse s to f functions (on H, x2c-TZVPPall with diffuse s and p). The empty orbitals are cut to the natural ones with fillings over about 10⁻⁴, and MP2 adds the rest. The valence is correlated, with the outer core of groups 1 to 12 and the filled d shell of groups 13 and 14. It isn't extrapolated to a complete basis.", "shared_terms": "Every method's value includes the same spin–orbit shift, from two-component X2C with Boettger's screening, in a split-valence basis, with 30% exact and 70% non-collinear Slater exchange, whose spin part is scaled where a transition metal's spin would otherwise change. In tests that scaling itself lowered a state by up to 0.14 eV (2% of an ionisation energy), and which states had it isn't recorded. The shift can also miss much of a degenerate level's lowering, which matters most in small radicals of heavy metals. Adiabatic values and thresholds are for 0 K, with the same unscaled zero-point energies. Vertical ones have none. An affinity is positive where the anion lies below the neutral.", "neutrals_whose_search_was_refined_in_PBE0-D3(BJ)_in_dft": ["TiBr", "Cp"]}, "checks_against_measurements": ["On 24 measured vertical ionisation energies of transition metals' compounds (d⁰ and d¹⁰ halides and oxides, metallocenes and two carbonyls), ωB97M-V is off by a mean of 0.22 eV (2.3%), which passes the limit of 5% that was set beforehand, as do its trends. It had no case like this one, so this counts as unchecked.", "On 23 measured adiabatic ionisation energies of transition metals' compounds (small oxides, carbonyls, Cp compounds and three monofluorides), ωB97M-V is off by a mean of 0.22 eV (2.9%), which passes the limit of 5% that was set beforehand, as do its trends. It had no case like this one, so this counts as unchecked.", "On 36 measured adiabatic electron affinities of transition metals' compounds (mostly oxides and carbonyls, with only two halides), ωB97M-V is off by a mean of 0.20 eV (9.8%), which passes the limit of 12% that was set beforehand, as do its trends. It had no case like this one, so this counts as unchecked.", "On 14 measured vertical detachment energies (two thirds of them of metal halides' closed-shell anions), ωB97M-V is off by a mean of 0.13 eV (2.7%), but that is too few to judge. It gave no value for 1 more. Its mean signed error is -2.0%, and its largest is 0.22 eV. Its differences between related molecules are 17% off, and 5 of the 5 that are clearly not zero have the right sign. The other methods' mean errors are PBE0-D3(BJ) 11.1% on 14, r²SCAN-D4 15.0% on 14, B2GP-PLYP-D3(BJ) 5.4% on 14, CCSD(T) 1.2% on 14.", "On 16 measured thresholds of dissociative ionisation (of halomethanes, three hydrides and three carbonyls), ωB97M-V is off by a mean of 0.25 eV (2.1%), which passes the limit of 3% that was set beforehand, as do its trends. It had no case like this one, so this counts as unchecked.", "Vertical affinities and the other thresholds have no check of their own."], "check_of_the_search": "120 of these molecules, of up to 25 atoms, were drawn at random and calculated again from other starts, with twice the search. Of 63 main-group ones, 59 kept their ionisation energies and adiabatic affinity within 0.05 eV (about 0.5% of an ionisation energy), and in 1 a value changed by over 0.2 eV or only one search found the ion. Of 57 with a transition metal, 54 kept their ionisation energies and adiabatic affinity within 0.05 eV (about 0.5% of an ionisation energy), and in none a value changed by over 0.2 eV or only one search found the ion.", "check_in_a_second_code": "Psi4 1.11 repeated ωB97M-V's single points for 56 small molecules drawn at random, from its own first guess and with no search for the electronic state. Of 99 adiabatic ionisation energies and affinities, 88 agree within 0.02 eV (about 0.2% of an ionisation energy, or 1% of an affinity), and 9 differ by over 0.1 eV. In 8 of those Psi4's total energies are the higher, as they would be if it stopped in a higher state. The median difference is 0.3 meV. ", "doubts": ["Some of these results are doubtful; see the notes after them."], "ionisation": {"vertical_ionisation_energy": {"eV": {"ωB97M-V": 6.94, "PBE0-D3(BJ)": 6.86, "r²SCAN-D4": 6.82, "B2GP-PLYP-D3(BJ)": 6.81, "CCSD(T)": 6.9}, "agreement": "They agree on its sign, and span 0.13 eV (2% of ωB97M-V's).", "of_which_eV": {"spin–orbit": 0.0}}, "adiabatic_ionisation_energy": {"eV": {"ωB97M-V": 6.86, "PBE0-D3(BJ)": 6.78, "r²SCAN-D4": 6.75, "B2GP-PLYP-D3(BJ)": 6.75, "CCSD(T)": 6.81}, "agreement": "They agree on its sign, and span 0.11 eV (2% of ωB97M-V's).", "of_which_eV": {"zero-point": 0.02, "spin–orbit": 0.0}}, "the_ion's_relaxation_from_the_neutral's_structure_in_ωB97M-V_eV": -0.1, "the_orbital_that_is_emptied_in_ωB97M-V": {"percent_on": {"Ti 3d": 71, "Ti 4s": 21}, "rms_radius_Å": 1.4, "without_that_electron_it_is_a": "doublet"}}, "attachment": {"vertical_electron_affinity": {"eV": {"ωB97M-V": 0.45, "PBE0-D3(BJ)": 0.62, "r²SCAN-D4": 0.72, "B2GP-PLYP-D3(BJ)": 0.52, "CCSD(T)": 0.55}, "agreement": "They agree on its sign, and span 0.27 eV (60% of ωB97M-V's).", "of_which_eV": {"spin–orbit": 0.0}}, "adiabatic_electron_affinity": {"eV": {"ωB97M-V": 0.54, "PBE0-D3(BJ)": 0.69, "r²SCAN-D4": 0.79, "B2GP-PLYP-D3(BJ)": 0.58, "CCSD(T)": 0.61}, "agreement": "They agree on its sign, and span 0.25 eV (46% of ωB97M-V's).", "of_which_eV": {"zero-point": 0.03, "spin–orbit": 0.0}}, "anion's_vertical_detachment_energy": {"eV": {"ωB97M-V": 0.56, "PBE0-D3(BJ)": 0.73, "r²SCAN-D4": 0.84, "B2GP-PLYP-D3(BJ)": 0.62, "CCSD(T)": 0.65}, "agreement": "They agree on its sign, and span 0.28 eV (50% of ωB97M-V's).", "of_which_eV": {"spin–orbit": 0.0}}, "the_ion's_relaxation_from_the_neutral's_structure_in_ωB97M-V_eV": -0.05, "the_extra_electron's_orbital_in_the_relaxed_anion_in_ωB97M-V": {"percent_on": {"Ti 3d": 89, "C 2p": 10}, "rms_radius_Å": 1.4, "without_that_electron_it_is_a": "triplet"}}, "breaking": {"a_threshold_is": "The least energy that an electron has to bring, for two parts at rest in their lowest forms. An ion can appear later than that, since no barrier or rate of breaking is calculated, and attachment happens only at the molecule's resonances, which aren't calculated either. A negative threshold means that the step gives out energy. To break a bond into neutrals or an ion pair, an electron usually has to excite the molecule first, which can take several eV more than the energy given. Only the breaks that are listed were calculated, and another, such as one within a ligand or the loss of H2 or HX, may need less.", "breaks": [{"parts": [{"species": "TiBr", "name": "titanium monobromide", "spins": {"TiBr": "quartet", "TiBr⁺": "triplet", "TiBr⁻": "triplet"}, "in_ωB97M-V_eV": {"adiabatic ionisation energy": 6.9, "adiabatic electron affinity": 1.23}}, {"species": "Cp", "name": "cyclopentadienyl radical", "spins": {"Cp": "doublet", "Cp⁺": "triplet", "Cp⁻": "singlet"}, "in_ωB97M-V_eV": {"adiabatic ionisation energy": 8.32, "adiabatic electron affinity": 1.78}}], "thresholds": [{"bond dissociation energy at 0 K": "TiCpBr → TiBr + Cp", "eV": {"ωB97M-V": 4.63, "PBE0-D3(BJ)": 4.55, "r²SCAN-D4": 4.46, "B2GP-PLYP-D3(BJ)": 4.74, "CCSD(T)": 4.92}, "agreement": "They agree on its sign, and span 0.46 eV (10% of ωB97M-V's).", "of_which_eV": {"zero-point": -0.15, "spin–orbit": 0.0}}, {"dissociative ionisation": "e⁻ + TiCpBr → TiBr⁺ + Cp + 2 e⁻", "eV": {"ωB97M-V": 11.52, "PBE0-D3(BJ)": 11.58, "r²SCAN-D4": 11.49, "B2GP-PLYP-D3(BJ)": 11.67, "CCSD(T)": 11.9}, "agreement": "They agree on its sign, and span 0.41 eV (4% of ωB97M-V's).", "of_which_eV": {"zero-point": -0.15, "spin–orbit": 0.0}, "dissociation_energy_of_TiCpBr⁺_into_these_in_ωB97M-V_eV": 4.66}, {"dissociative ionisation": "e⁻ + TiCpBr → TiBr + Cp⁺ + 2 e⁻", "eV": {"ωB97M-V": 12.94, "PBE0-D3(BJ)": 12.79, "r²SCAN-D4": 12.66, "B2GP-PLYP-D3(BJ)": 12.92, "CCSD(T)": 13.31}, "agreement": "They agree on its sign, and span 0.65 eV (5% of ωB97M-V's).", "of_which_eV": {"zero-point": -0.07, "spin–orbit": 0.0}, "dissociation_energy_of_TiCpBr⁺_into_these_in_ωB97M-V_eV": 6.08}, {"dissociative attachment": "e⁻ + TiCpBr → TiBr⁻ + Cp", "eV": {"ωB97M-V": 3.4, "PBE0-D3(BJ)": 3.52, "r²SCAN-D4": 3.52, "B2GP-PLYP-D3(BJ)": 3.54, "CCSD(T)": 3.56}, "agreement": "They agree on its sign, and span 0.16 eV (5% of ωB97M-V's).", "of_which_eV": {"zero-point": -0.16, "spin–orbit": 0.0}, "dissociation_energy_of_TiCpBr⁻_into_these_in_ωB97M-V_eV": 3.93}, {"dissociative attachment": "e⁻ + TiCpBr → TiBr + Cp⁻", "eV": {"ωB97M-V": 2.84, "PBE0-D3(BJ)": 2.82, "r²SCAN-D4": 2.77, "B2GP-PLYP-D3(BJ)": 2.9, "CCSD(T)": 3.1}, "agreement": "They agree on its sign, and span 0.33 eV (12% of ωB97M-V's).", "of_which_eV": {"zero-point": -0.15, "spin–orbit": 0.0}, "dissociation_energy_of_TiCpBr⁻_into_these_in_ωB97M-V_eV": 3.38}, {"ion pair": "e⁻ + TiCpBr → TiBr⁺ + Cp⁻ + e⁻", "eV": {"ωB97M-V": 9.74, "PBE0-D3(BJ)": 9.85, "r²SCAN-D4": 9.81, "B2GP-PLYP-D3(BJ)": 9.83, "CCSD(T)": 10.09}, "agreement": "They agree on its sign, and span 0.35 eV (4% of ωB97M-V's).", "of_which_eV": {"zero-point": -0.14, "spin–orbit": 0.0}}]}, {"parts": [{"species": "TiCp", "name": "(cyclopentadienyl)titanium", "spins": {"TiCp": "quartet", "TiCp⁺": "triplet", "TiCp⁻": "triplet"}, "in_ωB97M-V_eV": {"adiabatic ionisation energy": 5.41, "adiabatic electron affinity": 0.54}}, {"species": "Br", "name": "bromine atom", "spins": {"Br": "doublet", "Br⁺": "triplet", "Br⁻": "singlet"}, "in_ωB97M-V_eV": {"adiabatic ionisation energy": 11.71, "adiabatic electron affinity": 3.23}}], "thresholds": [{"bond dissociation energy at 0 K": "TiCpBr → TiCp + Br", "eV": {"ωB97M-V": 4.85, "PBE0-D3(BJ)": 4.84, "r²SCAN-D4": 4.92, "B2GP-PLYP-D3(BJ)": 4.9, "CCSD(T)": 4.89}, "agreement": "They agree on its sign, and span 0.08 eV (2% of ωB97M-V's).", "of_which_eV": {"zero-point": -0.03, "spin–orbit": -0.15}}, {"dissociative ionisation": "e⁻ + TiCpBr → TiCp⁺ + Br + 2 e⁻", "eV": {"ωB97M-V": 10.26, "PBE0-D3(BJ)": 10.34, "r²SCAN-D4": 10.45, "B2GP-PLYP-D3(BJ)": 10.42, "CCSD(T)": 10.47}, "agreement": "They agree on its sign, and span 0.21 eV (2% of ωB97M-V's).", "of_which_eV": {"zero-point": -0.02, "spin–orbit": -0.15}, "dissociation_energy_of_TiCpBr⁺_into_these_in_ωB97M-V_eV": 3.4}, {"dissociative ionisation": "e⁻ + TiCpBr → TiCp + Br⁺ + 2 e⁻", "eV": {"ωB97M-V": 16.56, "PBE0-D3(BJ)": 16.59, "r²SCAN-D4": 16.73, "B2GP-PLYP-D3(BJ)": 16.57, "CCSD(T)": 16.56}, "agreement": "They agree on its sign, and span 0.17 eV (1% of ωB97M-V's).", "of_which_eV": {"zero-point": -0.03, "spin–orbit": -0.2}, "dissociation_energy_of_TiCpBr⁺_into_these_in_ωB97M-V_eV": 9.7}, {"dissociative attachment": "e⁻ + TiCpBr → TiCp⁻ + Br", "eV": {"ωB97M-V": 4.31, "PBE0-D3(BJ)": 4.51, "r²SCAN-D4": 4.54, "B2GP-PLYP-D3(BJ)": 4.46, "CCSD(T)": 4.3}, "agreement": "They agree on its sign, and span 0.24 eV (6% of ωB97M-V's).", "of_which_eV": {"zero-point": -0.05, "spin–orbit": -0.15}, "dissociation_energy_of_TiCpBr⁻_into_these_in_ωB97M-V_eV": 4.85}, {"dissociative attachment": "e⁻ + TiCpBr → TiCp + Br⁻", "eV": {"ωB97M-V": 1.62, "PBE0-D3(BJ)": 1.58, "r²SCAN-D4": 1.59, "B2GP-PLYP-D3(BJ)": 1.67, "CCSD(T)": 1.63}, "agreement": "They agree on its sign, and span 0.09 eV (6% of ωB97M-V's).", "of_which_eV": {"zero-point": -0.03, "spin–orbit": 0.0}, "dissociation_energy_of_TiCpBr⁻_into_these_in_ωB97M-V_eV": 2.16}, {"ion pair": "e⁻ + TiCpBr → TiCp⁺ + Br⁻ + e⁻", "eV": {"ωB97M-V": 7.03, "PBE0-D3(BJ)": 7.08, "r²SCAN-D4": 7.13, "B2GP-PLYP-D3(BJ)": 7.19, "CCSD(T)": 7.21}, "agreement": "They agree on its sign, and span 0.18 eV (3% of ωB97M-V's).", "of_which_eV": {"zero-point": -0.02, "spin–orbit": 0.0}}]}], "notes": ["In ωB97M-V the lowest dissociative ionisation here is e⁻ + TiCpBr → TiCp⁺ + Br + 2 e⁻, at 10.26 eV. It's the lowest in the other methods too.", "In ωB97M-V the lowest dissociative attachment here is e⁻ + TiCpBr → TiCp + Br⁻, at 1.62 eV. It's the lowest in the other methods too."]}, "structures": [{"species": "TiCpBr", "spin": "triplet", "⟨S²⟩_in_ωB97M-V": 2.0, "spins_relaxed": ["singlet", "triplet"], "electronic_energies_of_other_low_spins_over_this_one_eV": {"singlet": {"ωB97M-V": 0.32, "PBE0-D3(BJ)": 0.33, "r²SCAN-D4": 0.37, "B2GP-PLYP-D3(BJ)": 0.36, "note": "This is a mixture of spins (⟨S²⟩ is 0.98 in ωB97M-V), so the pure singlet's gap may differ much. It's probably about twice as large."}}, "starts_relaxed": {"by the learned potential": 50, "by DFT": 2}, "in_ωB97X-D3(BJ)": {"parts": [{"part": "Ti", "count": 1, "Hirshfeld_charge_e": 0.36, "Hirshfeld_spin": 1.81}, {"part": "Cp", "count": 1, "distances_Å": {"Ti–C": [2.316, 2.321, 2.35, 2.358, 2.376]}, "Hirshfeld_charge_e": -0.07, "Hirshfeld_spin": 0.17}, {"part": "Br", "count": 1, "distances_Å": {"Ti–Br": 2.424}, "Hirshfeld_charge_e": -0.28, "Hirshfeld_spin": 0.03}], "angles_degrees": {"Br–Ti–Cp": [179]}, "zero_point_energy_eV": 2.307, "atoms_Å": "Ti 0.000 0.000 0.000; C -0.473 -0.422 2.232; C -1.398 0.566 1.813; C -2.229 -0.004 0.824; C -1.825 -1.342 0.626; C -0.738 -1.606 1.496; H 0.287 -0.300 2.991; H -1.454 1.581 2.181; H -3.024 0.504 0.296; H -2.268 -2.042 -0.069; H -0.218 -2.549 1.597; Br 1.631 0.658 -1.669"}}, {"species": "TiCpBr⁺", "spin": "doublet", "⟨S²⟩_in_ωB97M-V": 0.76, "spins_relaxed": ["doublet", "quartet"], "starts_relaxed": {"by the learned potential": 22, "by DFT": 3}, "in_ωB97X-D3(BJ)": {"parts": [{"part": "Ti", "count": 1, "Hirshfeld_charge_e": 0.71, "Hirshfeld_spin": 0.98}, {"part": "Cp", "count": 1, "distances_Å": {"Ti–C": [2.254, 2.269, 2.283, 2.311, 2.32]}, "Hirshfeld_charge_e": 0.36, "Hirshfeld_spin": 0.04}, {"part": "Br", "count": 1, "distances_Å": {"Ti–Br": 2.323}, "Hirshfeld_charge_e": -0.07, "Hirshfeld_spin": -0.01}], "angles_degrees": {"Br–Ti–Cp": [176]}, "zero_point_energy_eV": 2.329, "atoms_Å": "Ti 0.000 0.000 0.000; C -0.393 -0.399 2.183; C -1.323 0.591 1.764; C -2.179 0.006 0.798; C -1.781 -1.339 0.612; C -0.677 -1.594 1.466; H 0.393 -0.266 2.916; H -1.365 1.615 2.114; H -2.978 0.510 0.270; H -2.226 -2.043 -0.079; H -0.143 -2.532 1.553; Br 1.624 0.652 -1.528"}}, {"species": "TiCpBr⁻", "spin": "quartet", "⟨S²⟩_in_ωB97M-V": 3.75, "spins_relaxed": ["doublet", "quartet"], "electronic_energies_of_other_low_spins_over_this_one_eV": {"doublet": {"ωB97M-V": 0.14, "PBE0-D3(BJ)": 0.35, "r²SCAN-D4": 0.33, "B2GP-PLYP-D3(BJ)": 0.54, "note": "This is a mixture of spins (⟨S²⟩ is 1.12 in ωB97M-V), so the pure doublet's gap may differ much."}}, "starts_relaxed": {"by the learned potential": 36, "by DFT": 4}, "in_ωB97X-D3(BJ)": {"parts": [{"part": "Ti", "count": 1, "Hirshfeld_charge_e": -0.04, "Hirshfeld_spin": 2.47}, {"part": "Cp", "count": 1, "distances_Å": {"Ti–C": [2.347, 2.347, 2.347, 2.348, 2.348]}, "Hirshfeld_charge_e": -0.52, "Hirshfeld_spin": 0.48}, {"part": "Br", "count": 1, "distances_Å": {"Ti–Br": 2.531}, "Hirshfeld_charge_e": -0.44, "Hirshfeld_spin": 0.05}], "angles_degrees": {"Br–Ti–Cp": [180]}, "zero_point_energy_eV": 2.272, "atoms_Å": "Ti 0.000 0.000 0.000; C -0.466 -0.441 2.258; C -1.367 0.567 1.823; C -2.200 0.007 0.818; C -1.814 -1.347 0.633; C -0.743 -1.624 1.523; H 0.290 -0.330 3.022; H -1.416 1.580 2.197; H -2.995 0.519 0.293; H -2.264 -2.047 -0.058; H -0.233 -2.571 1.629; Br 1.652 0.701 -1.784"}}], "notes_on_the_results": {"doubts": ["ωB97M-V is 0.37 eV from CCSD(T) for e⁻ + TiCpBr → TiBr⁺ + Cp + 2 e⁻ (and over 0.35 eV for 1 more threshold), so the main value is unsure.", "The doublet of TiCpBr⁻ lies too close to its quartet to be sure of its spin.", "In r²SCAN-D4, TiBr⁺ slid away from the electronic state that it started in.", "The doublet of TiCp lies too close to its quartet to be sure of its spin.", "The methods disagree on the spin of TiCp⁻: the quintet is lower in PBE0-D3(BJ) and r²SCAN-D4, by up to 0.15 eV. The relaxed TiCp⁻ is taken as the triplet in every method.", "In r²SCAN-D4, TiCp⁻ slid away from the electronic state that it started in."]}, "run_times": ["search over shapes, conformers and spins, with the learned potential OrbMol-v2, 2 runs (11 to 12 atoms): 21 to 51 s each on 4 vCPUs (AMD EPYC, Intel Xeon).", "ωB97X-D3(BJ) relaxations of a neutral species, with its vibrations, and its single points in four functionals and with spin–orbit coupling, and its ions at that structure, its Hartree–Fock orbitals and its dipole in small fields, in PySCF, 2 runs (11 to 12 atoms): 1,520 to 3,177 s each on 8 vCPUs (AMD EPYC).", "CCSD(T) in a quadruple-zeta basis, in PySCF, 12 runs (11 to 12 atoms): 770 to 6,927 s each on 16 vCPUs (AMD EPYC, Intel Xeon).", "search over the ions' shapes, conformers and spins, with the learned potential OrbMol-v2, 3 runs (10 to 12 atoms): 28 to 60 s each on 4 vCPUs (AMD EPYC).", "ωB97X-D3(BJ) relaxations of a cation, with its vibrations, and its single points in four functionals and with spin–orbit coupling, in PySCF, 2 runs (11 to 12 atoms): 994 to 2,242 s each on 8 vCPUs (AMD EPYC, Intel Xeon).", "ωB97X-D3(BJ) relaxations of an anion, with its vibrations, and its single points in four functionals and with spin–orbit coupling, in PySCF, 2 runs (11 to 12 atoms): 2,276 to 2,709 s each on 8 vCPUs (AMD EPYC, Intel Xeon).", "ωB97X-D3(BJ) relaxations of a neutral species, with its vibrations, and its single points in four functionals and with spin–orbit coupling, and its ions at that structure, its Hartree–Fock orbitals and its dipole in small fields, in PySCF, 3 runs (1 to 10 atoms): 18 to 519 s each on 4 vCPUs (AMD EPYC).", "CCSD(T) in a quadruple-zeta basis, in PySCF, 6 runs (1 to 2 atoms): 13 to 191 s each on 4 vCPUs (AMD EPYC).", "ωB97X-D3(BJ) relaxations of a cation, with its vibrations, and its single points in four functionals and with spin–orbit coupling, in PySCF, 3 runs (1 to 10 atoms): 17 to 537 s each on 4 vCPUs (AMD EPYC).", "ωB97X-D3(BJ) relaxations of an anion, with its vibrations, and its single points in four functionals and with spin–orbit coupling, in PySCF, 3 runs (1 to 10 atoms): 22 to 441 s each on 4 vCPUs (AMD EPYC).", "CCSD(T) in a quadruple-zeta basis, in PySCF, 3 runs (10 atoms): 145 to 487 s each on 8 vCPUs (AMD EPYC, Intel Xeon)."]}